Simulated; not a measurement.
{"formula": "Pt2MnSi", "space_group": "Cmcm", "property": "magnetic ground state among collinear orders", "method": {"name": "r²SCAN", "program": "dft", "known_error": "On metals of V to Ni other than oxides and halides in our tests, it told rightly whether a magnet has a net moment or is an antiferromagnet in 82 of 96, made strong magnets' net moments 14% too large on average, and gave moments to 13 of 22 that have no magnetic order. Its competing phases and elements may have used one too. Put on one zero, their energies agreed within 0.13 meV per atom in nine of ten, but about one magnetic run in fifty ended in another state."}, "notes": ["The moments are spins alone, and a site's is that within a sphere whose radius is about 0.4 of its atom's shortest bond.", "The values with spin–orbit coupling rest on a further run, with no atom moved and the spins started along c. All the others leave it out.", "The polarisation is averaged over about 0.1 eV.", "Moments that are too large can reverse the polarisation's sign, as they do in iron.", "In our tests r²SCAN made most magnetic metals' net moments too large, a few by over half. A weak moment can be several times too large, and even a large one may not be real."], "caution": "Some of these results are doubtful; see the notes after them.", "values": {"magnetic_order": "ferromagnetic", "kind_of_order_is_decided_in_this_method": false, "net_moment_μB_per_formula_unit": 4.21, "magnetisation_T": 0.82, "site_moments_μB": {"Pt": 0.09, "Mn": 4.09, "Si": -0.04}, "spin_polarisation_at_fermi_level_percent": 25, "with_spin_orbit": {"sizes_of_spin_moments_μB": {"Mn": 4.08}, "net_spin_moment_μB_per_formula_unit": 4.2}, "without_it_on_the_same_k_points": {"sizes_of_spin_moments_μB": {"Mn": 4.09}, "net_spin_moment_μB_per_formula_unit": 4.21}, "list_of_orders": [{"order": "parallel spins", "energy_meV_per_magnetic_atom": 0}, {"order": "spins opposed in none of the Mn–Mn pairs at 3.40 Å, none at 3.54 Å and all at 5.33 Å", "energy_meV_per_magnetic_atom": 1.4}, {"order": "spins opposed in none of the Mn–Mn pairs at 3.40 Å, half at 3.54 Å and none at 5.33 Å", "energy_meV_per_magnetic_atom": 62}, {"order": "spins opposed in none of the Mn–Mn pairs at 3.40 Å, half at 3.54 Å and half at 5.33 Å", "energy_meV_per_magnetic_atom": 74}, {"order": "spins opposed in all of the Mn–Mn pairs at 3.40 Å, all at 3.54 Å and half at 5.33 Å", "energy_meV_per_magnetic_atom": 92}]}, "structure": {"cell": {"a": 3.401, "b": 10.107, "c": 6.941}, "sites": [["Pt", "8f", 0, 0.1341, 0.0421], ["Mn", "4c", 0, 0.4662, 0.25], ["Si", "4c", 0, 0.7389, 0.25]], "relaxed_in": "r²SCAN", "starting_structure": "a calculated one from the Alexandria database"}, "ground_state": {"method": "r²SCAN", "program": "dft", "energy_above_hull_meV_per_atom": 2}, "notes_on_the_results": {"notes": ["By their coarse meshes of k-points, the list's energies can be several meV off.", "The magnetic order is undecided, since the lowest states are too close to rank with confidence. One of them has opposed spins and no net moment, and the values are for another.", "This is the lowest state found from ten collinear starts. The list's distances and energies, per Mn, are from rougher runs with fewer k-points, on the structure relaxed from parallel spins. With the two compared states relaxed and with the full k-points, the best other state lies 0.2 meV per Mn higher. The list leaves out further states, from +78 up."]}}